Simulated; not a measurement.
{"formula": "CdSiAs2", "space_group": "I-42d", "property": "relaxed structure and ground state", "method": {"name": "optB86b-vdW", "program": "VASP 6.6.1", "in_general": "The crystal is relaxed with density functional theory in VASP, a plane-wave PAW code, using optB86b-vdW, a nonlocal van der Waals functional, with spin. DFT starts from a learned potential's guess (PET-MAD or PET-OMat) where that lies near the starting structure, and from the starting structure too where the guess goes far. A few collinear magnetic orders are tried wherever a moment survives, and the relaxation keeps the starting symmetry unless such an order lowers it. All this is at 0 K, for perfectly ordered crystals, without zero-point energy, spin–orbit coupling or a Hubbard U. VASP gives the energies, forces and stresses, and our own optimiser moves the atoms and the cell, with the stress corrected for the finite cutoff."}, "values": {"volume_Å3_per_atom": 24.11, "density_g_per_cm3": 5.0, "formation_energy_eV_per_atom": -0.101, "band_gap_eV": 0.5, "least_direct_gap_eV": 0.5, "magnetic_order": "none"}, "structure": {"cell": {"a": 5.925, "c": 10.989}, "sites": [["Cd", "4a", 0, 0, 0], ["Si", "4b", 0, 0, 0.5], ["As", "8d", 0.2882, 0.25, 0.125]], "relaxed_in": "optB86b-vdW", "starting_structure": "a calculated one from the Materials Project", "before_relaxation": {"space_group": "I-42d", "cell": {"a": 5.915, "c": 10.983}, "sites": [["Cd", "4a", 0, 0, 0], ["Si", "4b", 0, 0, 0.5], ["As", "8d", 0.2907, 0.25, 0.125]]}}, "notes_on_the_results": {"notes": ["Relaxed CdSiAs₂: space group I-42d, 8 atoms in the primitive cell, 24.11 Å³ per atom, 5.00 g/cm³", "Neighbours: Cd has 4 As at 2.65 Å [CdAs₄ tetrahedron, angles 106 to 117°]. Si has 4 As at 2.38 Å [SiAs₄ tetrahedron]. As has 2 Si at 2.38 Å (116° apart) and 2 Cd at 2.65 Å.", "Formation energy: −0.101 eV per atom, from hcp Cd (space group P6_3/mmc), Si (space group Fd-3m) and grey As (space group R-3m).", "Magnetism: no moments survive from a start with parallel spins.", "Band gap (optB86b-vdW): 0.50 eV, direct, at Γ."]}, "run_times": {"this_calculation": ["VASP, optB86b-vdW single point, 3 runs (8 atoms): from 26 s (3×3×3 k-mesh, spin-polarised, light settings) to 49 s (128 k-points) on 16 vCPUs, summing to 1.9 min.", "The learned potential PET-OMat, finite-difference Hessian to precondition DFT's relaxation (8 atoms): 10 s on 4 vCPUs (AMD EPYC).", "VASP, optB86b-vdW relaxation (8 atoms, 75 k-points, 3 steps): 98 s on 16 vCPUs (Intel Xeon).", "VASP, optB86b-vdW single point with band energies (8 atoms, 5×5×5 k-mesh, bands at 73 k-points): 85 s on 16 vCPUs (Intel Xeon).", "Together these used 80 vCPU-minutes."]}}